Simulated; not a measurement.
{"material": "amorphous Mg₅₀Si₅₀ oxide", "family": "silicate glasses and oxynitrides", "design": {"base": "Si", "second": "Mg", "second_percent": 50, "third": null, "third_percent": 0, "fourth": null, "fourth_percent": 0, "nitrogen": 0}, "nominal_atomic_percent": {"Mg": 20.0, "O": 60.0, "Si": 20.0}, "method": "The learned potential PET-MAD-S 1.6 cooled 6 melts of about 100 atoms (starting temperature 3400 to 4100 K) at 75 to 89 K/ps, with its pressure corrected to DFT's, to 45% of their starting temperature, and then to 300 K in a few ps. r²SCAN+rVV10 then relaxed each glass's atoms and volume at 0 K. Springs kept the hot anions from pairing. So fast a quench leaves more disorder than a real glass has, and the composition may really crystallise or unmix. VASP then calculated the cells in r²SCAN+rVV10 at one k-point, without spin. A cell counts as relaxed if no force is over 0.15 eV/Å. A learned potential proposes how the ions follow a strain or a field, and directions in which it slides are pinned. That can leave one cell's modulus a fifth too high. The moduli are Voigt's averages, an upper bound. Neighbours are counted within 1.32 times the cation's usual distance to its three nearest anions, and their means are over the cations. The mean bond length averages each kind of bond's median. The formation energy is from the elements' crystals and molecules, whose runs had their own cutoff and k-meshes, with no correction. The electrons' responses are plain r²SCAN's. The spectrum is of independent electrons on a finer mesh, with the empty bands raised by HSE06's shift. Tauc's line is fitted where α is 30,000 to 200,000 per cm, and no gap is given where it ends well below the cells' lowest transitions. The index is at 633 nm, from ε∞ in a finite field, with that spectrum's dispersion.", "check_against_measurements": {"summary": "Against measurements on dense films and bulk glasses of oxides and oxynitrides, this method's mean error, and its root-mean-square error in a change, were: density 1% low and 5% (45 cases); Young's modulus 18% low and 21% (29 cases); index 1% high and 3% (34 cases); dielectric constant κ 3% low and 37% (76 cases); Tauc gap 13% low and 23% (31 cases, and 1 with no value). Over amorphous materials of all sorts, they were 1% high and 2% for 50 bond lengths, and 1% high and 13% for 53 coordination numbers. No formation energy or thermal conductivity was compared.", "properties": {"density": {"bar": "met", "least_change_taken_as_resolved": "12%"}, "Young's modulus": {"bar": "missed, with an error in a change of 21% (23% among films), against a bar of 11% and 64% for predicting no change", "least_change_taken_as_resolved": "26%"}, "refractive index": {"bar": "missed, with an error in a change of 4.1% among films, against a bar of 3.5% and 19% for predicting no change", "least_change_taken_as_resolved": "7%"}, "dielectric constant κ": {"bar": "missed, with an error in a change of 37% (45% among films), against a bar of 15% and 90% for predicting no change", "least_change_taken_as_resolved": "45%"}, "Tauc gap": {"bar": "missed, with an error in a change of 23%, against a bar of 9% and 39% for predicting no change", "least_change_taken_as_resolved": "26%"}, "mean bond length": {"bar": "missed, with an error in a change of 2.7% among films, against a bar of 2% and 22% for predicting no change", "least_change_taken_as_resolved": "4%"}, "mean coordination number": {"bar": "missed, with an error in a change of 13% (15% among films), against a bar of 10% and 69% for predicting no change", "least_change_taken_as_resolved": "17%"}}}, "density_g_per_cm3": {"mean": 2.738, "standard_error": 0.021, "cells": 6}, "youngs_modulus_gpa": {"mean": 90.13, "standard_error": 3.978, "cells": 6}, "refractive_index": {"mean": 1.576, "standard_error": 0.004, "cells": 4}, "static_dielectric_constant": {"mean": 6.893, "standard_error": 0.058, "cells": 4}, "tauc_gap_ev": {"mean": 5.839, "standard_error": 0.066, "cells": 4}, "mean_coordination": {"mean": 4.4, "standard_error": 0.022, "cells": 6}, "mean_bond_length_angstrom": {"mean": 1.846, "standard_error": 0.003, "cells": 6}, "formation_energy_ev_per_atom": {"mean": -2.981, "standard_error": 0.004, "cells": 6}, "reuss_lower_bound_on_youngs_modulus_gpa": 81.043, "neighbours": {"Mg": {"O": {"number": 4.8, "median_distance_angstrom": 2.029}}, "O": {"Mg": {"number": 1.6, "median_distance_angstrom": 2.029}, "Si": {"number": 1.333, "median_distance_angstrom": 1.627}}, "Si": {"O": {"number": 4.0, "median_distance_angstrom": 1.627}}}, "spectrum": {"note": "Near and below the gap it includes the defect states that so fast a quench leaves.", "photon_energy_ev": [4.8, 5.3, 5.8, 6.3, 6.8, 7.3, 7.8, 8.3, 8.8], "epsilon_2": [0.002, 0.004, 0.025, 0.058, 0.156, 0.262, 0.439, 0.655, 0.817]}, "notes_on_the_results": {"remarks": ["HSE06's highest filled and lowest empty levels at Γ, which may be a defect's, lie 4.78, 5.73, 5.42, 5.60 eV apart in the cells. It puts the six levels on each side of the gap 1.14 eV further apart, on average, than r²SCAN does.", "Tauc's line is fitted to the cells' mean r²SCAN spectrum of independent electrons, raised by that much, where α is 30,000 to 200,000 cm⁻¹. α first reaches 10,000 cm⁻¹ at 6.30 eV and 100,000 cm⁻¹ at 7.85 eV.", "The cells' own indices are 1.580, 1.569, 1.585, 1.572, and those cells' mean density is 2.709 g/cm³."]}, "run_times": ["melt and quench on the learned potential PET-MAD-S 1.6, 6 runs (100 atoms): 4,687 to 4,947 s each on 4 vCPUs (AMD EPYC).", "r²SCAN+rVV10 relaxation in VASP, 6 runs (100 atoms): 198 to 355 s each on 16 vCPUs (AMD EPYC, Intel Xeon).", "r²SCAN response to a field in VASP, 4 runs (100 atoms): 458 to 1,205 s each on 16 vCPUs (AMD EPYC, Intel Xeon).", "r²SCAN+rVV10 force constants in VASP, 4 runs (100 atoms): 346 to 596 s each on 16 vCPUs (AMD EPYC, Intel Xeon).", "r²SCAN+rVV10 elastic constants in VASP, 6 runs (100 atoms): 401 to 882 s each on 16 vCPUs (AMD EPYC, Intel Xeon).", "HSE06 levels in VASP, 4 runs (100 atoms): 88 to 197 s each on 16 vCPUs (AMD EPYC, Intel Xeon).", "r²SCAN optical spectrum in VASP, 4 runs (100 atoms): 349 to 568 s each on 16 vCPUs (AMD EPYC, Intel Xeon)."]}